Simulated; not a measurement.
{"property": "adsorption energy", "adsorbate": "Hacac", "adsorbate_name": "acetylacetone (enol)", "adsorbate_formula": "C5H8O2", "surface": "bare α-Al₂O₃(1-102)", "series": ["Adsorption of Hacac on bare Al₂O₃, changing its form and face", "Adsorption of Hacac on α-Al₂O₃(1-102), changing how the surface is ended"], "definition": "The energy of the slab with one adsorbate, less those of the relaxed clean slab and the free adsorbate, so that a negative one means binding. It has no zero-point, thermal or spin–orbit term.", "method": "Plane-wave PAW DFT, with a dipole correction and Gaussian smearing of 0.01 eV, extrapolated to none. r²SCAN+rVV10 relaxed the slabs at a cutoff of 570 eV with the Γ point. rev-vdW-DF2, RPBE-D3, HSE06-D3 and ωB97M-V are self-consistent single points on those structures, at 510 eV (570 for ωB97M-V). D3 is the dftd3 library's, with zero damping for RPBE and Becke–Johnson damping for HSE06. The free adsorbate is in a box, at Γ, relaxed from a conformer that the learned potential OrbMol chose. The DFT code's cutoffs are the middle of a smooth edge, and its single points have its search for lower electronic states. The slab's runs have no spin, and that with the adsorbate was tested for a magnetic state.", "slab": "The slab was cut from the bulk crystal, with 3 layers of five planes, of which the lowest is held. Its back is bare and relaxed. Its cell has 90 O and 60 Al, and one adsorbate on one side, which is 0.82 per nm².", "search": "The learned potential PET-MAD with D3 and another learned potential proposed poses from 240 starts and 48 further moves. DFT took a few steps in 12 trials, and went on to relax 3. The search was for the whole molecule, and didn't look for its reactions, whose products may lie much lower. Starts were put in contact, so a barrier may lie between the gas and a structure here.", "known_errors": "Against 25 measured energies of small molecules on bare MgO, TiO₂ and ZnO, r²SCAN+rVV10 passed our check. It missed them by 0.12 eV on average (20% of their mean), always binding too strongly, and changes between like cases by 0.08 eV (23%). The other methods' errors in the energies were 9% in rev-vdW-DF2, 17% in RPBE-D3, 24% in HSE06-D3 and 19% in ωB97M-V. In 76 adsorptions of molecules on silicon and, less often, its oxide and nitride, mostly weak ones, the mean differences from our values corrected to CCSD(T) were 8% (0.05 eV) for r²SCAN+rVV10, 10% for rev-vdW-DF2, 12% for ωB97M-V, 15% for RPBE-D3 and 17% for HSE06-D3. In 70 random cases, two searches that were at least as thorough as this one differed by over 0.05 eV in five (by up to 1.2 eV, or about 50%), and in a sixth only one of them found a minimum with the molecule whole. So a lower structure is missed in a few per cent or more. In 25 cases, 1.3 to 2 times the area moved the energy by 0.02 eV on average (1%), and 0.19 at most. In 27 cases on nine crystalline faces, a slab half as thick again moved it by 0.01 eV on average (1%) and 0.08 at most, but on rutile TiO₂(110) the thickness moved it by up to 0.3 eV (12%).", "adsorption_energy_eV": {"r²SCAN+rVV10": -2.14, "rev-vdW-DF2": -1.81, "RPBE-D3": -1.65, "HSE06-D3": -2.1, "ωB97M-V": -2.25}, "agreement": "The 5 functionals agree on the sign. They span 0.60 eV, or 28% of r²SCAN+rVV10's value.", "lower_product_from_another_start": {"about": "So in r²SCAN+rVV10 the whole adsorbate is at best metastable. The barrier to this wasn't calculated and may be high, and other products may lie lower.", "binding": "It is split into C5H7O2 (bonded to the surface's Al) and H (bonded to the surface's O). Within the adsorbate 1 O–H bond opened.", "energy_from_the_same_zero_eV": {"r²SCAN+rVV10": -3.03, "rev-vdW-DF2": -2.65, "RPBE-D3": -2.54, "HSE06-D3": -2.99, "ωB97M-V": -3.15}}, "log10_of_the_desorption_rate_per_s": {"about": "Only an estimate, which takes the binding energy for the barrier. Its prefactor of 1e16 per second is assumed, and could be off by two or three powers of ten. Each 0.1 eV of error in the energy is about another, and r²SCAN+rVV10 mostly binds too strongly, so the true rate is probably higher, and may lie outside the range. A reaction may come first.", "150 °C": {"r²SCAN+rVV10": -9, "range_over_the_functionals": [-11, -4]}, "300 °C": {"r²SCAN+rVV10": -3, "range_over_the_functionals": [-4, 1]}}, "in_r²SCAN+rVV10": {"geometry": {"about": "A bond here is a distance within 0.4 Å of the sum of two covalent radii, or 0.3 Å with H.", "binding": "2 of its O are each bonded to 1 Al of the surface. It donates 1 hydrogen bond.", "bonds_to_the_surface": {"adsorbate O (which had bonds to 1 C) to surface Al (which had bonds to 5 O)": {"ang": [1.9], "bond_index_ICOBI": [0.39]}, "adsorbate O (which had bonds to 1 C and 1 H) to surface Al (which had bonds to 5 O)": {"ang": [2.08], "bond_index_ICOBI": [0.27]}}, "hydrogen_bonds_ang": [{"adsorbate O–H···O": 2.23}], "height_of_its_lowest_O_over_the_outermost_O_ang": 1.49, "its_most_changed_bonds_free_and_adsorbed_ang": {"C–O": [[1.312, 1.357], [1.254, 1.259]], "O–H": [[1.036, 1.004]], "C–C": [[1.376, 1.362], [1.486, 1.474], [1.501, 1.49], [1.426, 1.425]]}, "angles_free_and_adsorbed_deg": {"at its bonded O": [[104.2], [109.0]]}, "largest_move_in_the_slab_but_for_H_ang": {"Al": 0.15}, "shortest_distance_to_its_periodic_images_ang": 6.28}, "parts_of_the_energy_eV": {"straining_the_slab": 0.31, "straining_the_adsorbate": 0.18, "between_its_periodic_images_without_the_slab": 0.0, "joining_the_two_in_those_shapes": -2.63}, "rVV10's_term_within_the_whole_eV": -0.52, "bader_charges_e": {"net_on_the_adsorbate's_atoms": -0.06, "at_its_closest_bonds_before_and_after": {"adsorbate O (which had bonds to 1 C)": [-1.2, -1.33], "adsorbate O (which had bonds to 1 C and 1 H)": [-1.2, -1.27], "surface Al (which had bonds to 5 O)": [2.58, 2.6]}}, "dipole_of_the_free_adsorbate_debye": 3.12, "shift_of_the_vacuum_level_on_adsorption_eV": -1.27, "other_relaxed_structures": [{"binding": "2 of its O are each bonded to 1 Al of the surface; 1 of its C is bonded to 1 O of the surface.", "closest_bonds": ["adsorbate O (which had bonds to 1 C) to surface Al (which had bonds to 5 O), 1.81 Å", "adsorbate C (which had bonds to 2 C and 1 O) to surface O (which had bonds to 3 Al), 1.45 Å"], "energy_from_the_same_zero_eV": -2.01}], "structure": {"about": "In Å, from the slab's nearest atom, with z along the outward normal.", "cell_ang": [[10.798, 0.0, 0.0], [0.674, 11.272, 0.0], [0.0, 0.0, 30.0]], "adsorbate": ["C -0.61 2.53 2.66", "C -1.26 1.20 2.44", "O -0.67 0.33 1.75", "C -2.49 0.87 3.08", "C -3.19 -0.25 2.74", "C -4.54 -0.59 3.23", "O -2.70 -1.16 1.86", "H -1.33 3.34 2.57", "H 0.24 2.65 1.98", "H -0.21 2.56 3.68", "H -2.94 1.57 3.76", "H -4.54 -1.59 3.66", "H -4.89 0.14 3.95", "H -5.21 -0.61 2.36", "H -1.73 -0.96 1.69"], "nearest_atoms_of_the_slab": ["Al 0.00 0.00 0.00", "Al -3.53 -1.06 -0.05", "O -0.24 -1.82 0.27", "O -1.92 -0.25 -0.68", "O -4.44 0.46 0.26", "O 2.19 2.71 0.26", "O -4.92 -2.20 0.27", "Al -1.11 3.48 -0.19", "O -2.47 2.31 0.26", "O -0.24 1.79 -0.68", "O 1.76 0.05 0.25", "O -1.99 4.96 0.26", "O -2.67 -2.75 -0.66", "O 0.52 4.28 -0.67", "Al -1.17 -1.87 -1.42", "Al -6.63 -2.29 -0.17", "O -6.84 -0.48 -0.68", "Al 1.24 2.60 -1.44", "Al 2.43 4.48 -0.17", "Al -2.02 1.43 -1.44", "Al 0.63 -3.29 -0.16", "Al 3.08 1.22 -0.17", "O 0.33 -0.64 -1.85"]}}, "orbital_levels_from_the_vacuum_eV": {"about": "A thin slab's edges differ from a thick crystal's, and may be those of either face. An empty level within 1.2 eV of the vacuum is left out.", "r²SCAN+rVV10": {"clean_slab_over_the_whole_zone": {"highest_filled": -6.55, "lowest_empty": -1.76}, "free_adsorbate": {"highest_filled": -6.14, "lowest_empty": -2.11}, "with_the_adsorbate_on_the_mesh": {"highest_filled": -5.31, "lowest_empty": -2.76, "shares_of_those_on_the_adsorbate": [0.0, 0.95]}}, "HSE06": {"clean_slab_over_the_whole_zone": {"highest_filled": -7.35, "lowest_empty": -1.57}, "free_adsorbate": {"highest_filled": -6.67, "lowest_empty": -1.78}, "with_the_adsorbate_on_the_mesh": {"highest_filled": -6.09, "lowest_empty": -2.38, "shares_of_those_on_the_adsorbate": [0.0, 0.95]}}}, "runs_below": "They are those on the slab with its adsorbate, and any that ran out of memory. The references' had like inputs, and are left out with their warnings. The first steps were stopped after six on purpose, which the DFT code can call a failure.", "run_times": ["relaxations with a learned potential, and not DFT (165 atoms): 53 s on one shared H100.", "search for poses with the learned potential PET-MAD-S 1.6.0 and D3 (165 atoms): 1,915 s on 16 vCPUs (AMD EPYC).", "r²SCAN+rVV10 first steps from several poses in the DFT code, 4 runs (165 atoms): 144 to 641 s each on 8 vCPUs (AMD EPYC, Intel Xeon).", "r²SCAN+rVV10 relaxation, 3 runs (165 atoms): 132 to 327 s each on 8 vCPUs (Intel Xeon).", "r²SCAN+rVV10 single point, 3 runs (165 atoms): 198 to 337 s each on 8 vCPUs (AMD EPYC, Intel Xeon).", "rev-vdW-DF2 and RPBE single points, 2 runs (165 atoms): 40 to 101 s each on 8 vCPUs (AMD EPYC, Intel Xeon).", "HSE06 single point, 2 runs (165 atoms): 590 to 648 s each on 8 vCPUs (Intel Xeon).", "ωB97M-V single point, 2 runs (165 atoms): 911 to 996 s each on 8 vCPUs (AMD EPYC)."]}